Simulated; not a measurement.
{"material": "monolayer MoTe₂ on ZrN(100)", "family": "contacts to monolayer semiconductors", "design": {"channel": "MoTe2", "contact": "ZrN", "face": null}, "system": "monolayer MoTe₂ on ZrN(100)", "channel": "MoTe₂", "contact": "ZrN", "contact_structure": "rock salt", "contact_face": "(100)", "method": "One unstrained sheet on a slab of the contact, relaxed in r²SCAN+rVV10 by our DFT code, with 0.1 eV of Gaussian smearing, from a structure that the learned potential PET-MAD had chosen and relaxed. The free sheet's HSE06 band edges, with spin–orbit shifts from r²SCAN in VASP, are placed by the electrostatic potential at the sheet's innermost atoms. The values are the cells' weighted mean.", "check_against_measurements": {"summary": "Against published spectra of 18 monolayers on clean conductors (such as those of Bruix et al.), hole barriers were 0.20 eV off (root mean square, and 0.64 at worst), and the change from one channel to another 0.13 eV off, while three monolayer transistors' electron barriers (Xing et al. and Liu et al.) were 0.16 to 0.63 eV under the calculated ones. The change from one contact to another is much less sure: in those spectra it was 0.23 eV off, no better than predicting no change (0.20), and in devices, mostly of thicker flakes that were calculated as one sheet, it was 0.34 eV off against 0.42, a gain that rests on one laboratory's series, with only 5 of 14 large calculated changes measured at half their size or more. One more measured contact gave no result, as its relaxation didn't settle. A later comparison, with one spectrum each of MoSSe, WSSe, PtTe₂, phosphorene, arsenene and PbI₂ (such as that of Sakano et al.), was worse: their hole barriers were 0.38 eV off (0.73 for phosphorene), and a change of channel 0.41 eV, against 0.73 for predicting none. Beyond those, only the dichalcogenides of Mo and W, PtSe₂, InSe and GaSe were compared. The other properties, the metallic compounds and most of the other contacts weren't.", "properties": {"electron barrier": {"bar": "missed, with an error of 0.23 eV in a change of contact in spectra, against 0.20 for predicting no change, though it met the bar in devices and, over all the spectra, for a change of channel", "least_change_taken_as_resolved": "0.45 eV"}, "hole barrier": {"bar": "missed, with an error of 0.23 eV in a change of contact in spectra, against 0.20 for predicting no change, though it met the bar in devices and, over all the spectra, for a change of channel", "least_change_taken_as_resolved": "0.45 eV"}}, "failed": {"a barrier's change between two contacts, against spectra": "an error in a change of 0.23 eV, against a bar of 0.40 and 0.20 for predicting no change, though it beat that against devices"}}, "limits": "This is an ideal, clean and static contact to an undoped sheet, unlike a metal that is evaporated straight onto one. The free sheet's edges are moved rigidly, which leaves out the contact's screening of the gap and the mixing of their states. Barriers read from transistors can be far lower. Only pure Fe, Co and Ni have spin, and no charge density wave is looked for, though a contact's free top layer can relax into one. The sheet can shift one thin slab's work function by up to about 0.3 eV.", "caution": "Some of these results are doubtful; see the notes after them.", "definitions": "The electron barrier is the sheet's conduction edge less the Fermi level, and the hole barrier the Fermi level less its valence edge. The spacing is between the two facing planes of atoms. The work of separation parts the two without letting either relax.", "free_sheet": {"structure": "2H", "lattice_A": [3.539, 3.539], "ionisation_energy_eV": 5.079, "electron_affinity_eV": 3.703}, "values": {"electron_barrier_eV": 0.467, "hole_barrier_eV": 0.909, "work_function_of_slab_underside_eV": 2.201, "vacuum_level_change_on_adding_sheet_eV": 1.936, "rigid_work_of_separation_J_per_m2": 1.145, "spacing_between_outer_planes_A": 3.138}, "cells": [{"contact_thickness": "4 planes", "contact_strains": [0.0021, -0.0357], "area_A2": 151.83, "weight": 0.5, "values": {"electron_barrier_eV": 0.521, "hole_barrier_eV": 0.855, "work_function_of_slab_underside_eV": 2.164, "vacuum_level_change_on_adding_sheet_eV": 2.028, "rigid_work_of_separation_J_per_m2": 1.204, "spacing_between_outer_planes_A": 3.128}, "largest_force_eV_per_A": 0.03, "structure_from_learned_potential": {"cell_A": [[-1.769, 9.194, 0.0], [-15.925, -3.065, 0.0], [0.0, 0.0, 27.865]], "symbols": ["Mo", "Te", "Te", "Mo", "Te", "Te", "Mo", "Te", "Te", "Mo", "Te", "Te", "Mo", "Te", "Te", "Mo", "Te", "Te", "Mo", "Te", "Te", "Mo", "Te", "Te", "Mo", "Te", "Te", "Mo", "Te", "Te", "Mo", "Te", "Te", "Mo", "Te", "Te", "Mo", "Te", "Te", "Mo", "Te", "Te", "Zr", "Zr", "Zr", "Zr", "Zr", "Zr", "Zr", "Zr", "Zr", "Zr", "Zr", "Zr", "Zr", "Zr", "Zr", "N", "N", "N", "N", "N", "N", "N", "N", "N", "N", "N", "N", "N", "N", "N", "Zr", "Zr", "Zr", "Zr", "Zr", "Zr", "Zr", "Zr", "Zr", "Zr", "Zr", "Zr", "Zr", "Zr", "Zr", "N", "N", "N", "N", "N", "N", "N", "N", "N", "N", "N", "N", "N", "N", "N", "Zr", "Zr", "Zr", "Zr", "Zr", "Zr", "Zr", "Zr", "Zr", "Zr", "Zr", "Zr", "Zr", "Zr", "Zr", "N", "N", "N", "N", "N", "N", "N", "N", "N", "N", "N", "N", "N", "N", "N", "Zr", "Zr", "Zr", "Zr", "Zr", "Zr", "Zr", "Zr", "Zr", "Zr", "Zr", "Zr", "Zr", "Zr", "Zr", "N", "N", "N", "N", "N", "N", "N", "N", "N", "N", "N", "N", "N", "N", "N"], "positions_A": [[-21.369, 4.434, 19.059], [-21.317, 6.475, 20.857], [-21.34, 6.463, 17.245], [-23.093, 7.509, 19.08], [-23.112, 9.562, 20.865], [-23.125, 9.546, 17.292], [-17.852, 4.419, 18.999], [-17.784, 6.474, 20.79], [-17.819, 6.462, 17.194], [-19.569, 7.48, 19.026], [-19.539, 9.533, 20.817], [-19.57, 9.507, 17.234], [-21.337, 10.557, 19.061], [-21.35, 12.605, 20.838], [-21.421, 12.554, 17.23], [-14.334, 4.492, 18.975], [-14.296, 6.536, 20.768], [-14.293, 6.553, 17.174], [-16.053, 7.548, 18.974], [-16.024, 9.582, 20.783], [-16.008, 9.6, 17.188], [-17.799, 10.583, 19.0], [-17.831, 12.628, 20.786], [-17.878, 12.594, 17.186], [-10.788, 4.546, 19.025], [-10.796, 6.572, 20.821], [-10.765, 6.598, 17.212], [-12.532, 7.606, 18.988], [-12.524, 9.623, 20.812], [-12.459, 9.684, 17.203], [-14.265, 10.653, 18.997], [-14.33, 12.691, 20.789], [-14.308, 12.699, 17.206], [-7.206, 4.485, 19.091], [-7.23, 6.53, 20.862], [-7.242, 6.51, 17.276], [-9.002, 7.57, 19.051], [-8.974, 9.597, 20.861], [-8.932, 9.635, 17.264], [-10.727, 10.646, 19.054], [-10.79, 12.69, 20.841], [-10.743, 12.709, 17.277], [-13.904, 3.67, 13.953], [-10.727, 4.274, 13.945], [-7.543, 4.901, 13.947], [-4.353, 5.536, 13.964], [-1.162, 6.143, 13.967], [-13.348, 0.602, 13.972], [-10.154, 1.201, 13.971], [-6.962, 1.828, 13.948], [-3.781, 2.464, 13.944], [-0.606, 3.074, 13.957], [-12.73, -2.462, 13.99], [-9.54, -1.862, 13.969], [-6.366, -1.231, 13.944], [-3.191, -0.592, 13.964], [-0.005, 0.016, 13.989], [-14.629, -1.229, 14.011], [-11.444, -0.633, 14.003], [-8.263, -0.016, 14.007], [-5.079, 0.62, 14.004], [-1.891, 1.24, 14.011], [-15.797, 4.912, 14.008], [-12.611, 5.504, 14.011], [-9.42, 6.115, 14.003], [-6.236, 6.751, 14.004], [-3.055, 7.376, 14.001], [-15.216, 1.841, 14.007], [-12.025, 2.429, 13.999], [-8.841, 3.046, 13.989], [-5.664, 3.688, 13.988], [-2.482, 4.312, 14.002], [-15.807, 4.904, 11.664], [-12.622, 5.516, 11.664], [-9.437, 6.129, 11.664], [-6.252, 6.742, 11.664], [-3.067, 7.355, 11.664], [-15.217, 1.839, 11.664], [-12.032, 2.452, 11.664], [-8.847, 3.065, 11.664], [-5.662, 3.678, 11.664], [-2.477, 4.291, 11.664], [-14.627, -1.226, 11.664], [-11.442, -0.613, 11.664], [-8.257, 0.0, 11.664], [-5.072, 0.613, 11.664], [-1.887, 1.226, 11.664], [-0.59, 3.065, 11.786], [-13.329, 0.613, 11.786], [-10.144, 1.226, 11.786], [-6.96, 1.839, 11.786], [-3.775, 2.452, 11.786], [0.0, 0.0, 11.786], [-12.74, -2.452, 11.786], [-9.555, -1.839, 11.786], [-6.37, -1.226, 11.786], [-3.185, -0.613, 11.786], [-1.18, 6.129, 11.786], [-13.919, 3.678, 11.786], [-10.734, 4.291, 11.786], [-7.549, 4.904, 11.786], [-4.364, 5.516, 11.786], [0.0, 0.0, 9.433], [-12.74, -2.452, 9.433], [-9.555, -1.839, 9.433], [-6.37, -1.226, 9.433], [-3.185, -0.613, 9.433], [-1.18, 6.129, 9.433], [-13.919, 3.678, 9.433], [-10.734, 4.291, 9.433], [-7.549, 4.904, 9.433], [-4.364, 5.516, 9.433], [-0.59, 3.065, 9.433], [-13.329, 0.613, 9.433], [-10.144, 1.226, 9.433], [-6.96, 1.839, 9.433], [-3.775, 2.452, 9.433], [-2.477, 4.291, 9.35], [-15.217, 1.839, 9.35], [-12.032, 2.452, 9.35], [-8.847, 3.065, 9.35], [-5.662, 3.678, 9.35], [-1.887, 1.226, 9.35], [-14.627, -1.226, 9.35], [-11.442, -0.613, 9.35], [-8.257, 0.0, 9.35], [-5.072, 0.613, 9.35], [-3.067, 7.355, 9.35], [-15.807, 4.904, 9.35], [-12.622, 5.516, 9.35], [-9.437, 6.129, 9.35], [-6.252, 6.742, 9.35], [-1.887, 1.226, 7.207], [-14.627, -1.226, 7.207], [-11.442, -0.613, 7.207], [-8.257, 0.0, 7.207], [-5.072, 0.613, 7.207], [-3.067, 7.355, 7.207], [-15.807, 4.904, 7.207], [-12.622, 5.516, 7.207], [-9.437, 6.129, 7.207], [-6.252, 6.742, 7.207], [-2.477, 4.291, 7.207], [-15.217, 1.839, 7.207], [-12.032, 2.452, 7.207], [-8.847, 3.065, 7.207], [-5.662, 3.678, 7.207], [-4.364, 5.516, 7.0], [-1.18, 6.129, 7.0], [-13.919, 3.678, 7.0], [-10.734, 4.291, 7.0], [-7.549, 4.904, 7.0], [-3.775, 2.452, 7.0], [-0.59, 3.065, 7.0], [-13.329, 0.613, 7.0], [-10.144, 1.226, 7.0], [-6.96, 1.839, 7.0], [-3.185, -0.613, 7.0], [0.0, 0.0, 7.0], [-12.74, -2.452, 7.0], [-9.555, -1.839, 7.0], [-6.37, -1.226, 7.0]]}, "structure_after_dft": {"cell_A": [[-1.769, 9.194, 0.0], [-15.925, -3.065, 0.0], [0.0, 0.0, 27.865]], "symbols": ["Mo", "Te", "Te", "Mo", "Te", "Te", "Mo", "Te", "Te", "Mo", "Te", "Te", "Mo", "Te", "Te", "Mo", "Te", "Te", "Mo", "Te", "Te", "Mo", "Te", "Te", "Mo", "Te", "Te", "Mo", "Te", "Te", "Mo", "Te", "Te", "Mo", "Te", "Te", "Mo", "Te", "Te", "Mo", "Te", "Te", "Zr", "Zr", "Zr", "Zr", "Zr", "Zr", "Zr", "Zr", "Zr", "Zr", "Zr", "Zr", "Zr", "Zr", "Zr", "N", "N", "N", "N", "N", "N", "N", "N", "N", "N", "N", "N", "N", "N", "N", "Zr", "Zr", "Zr", "Zr", "Zr", "Zr", "Zr", "Zr", "Zr", "Zr", "Zr", "Zr", "Zr", "Zr", "Zr", "N", "N", "N", "N", "N", "N", "N", "N", "N", "N", "N", "N", "N", "N", "N", "Zr", "Zr", "Zr", "Zr", "Zr", "Zr", "Zr", "Zr", "Zr", "Zr", "Zr", "Zr", "Zr", "Zr", "Zr", "N", "N", "N", "N", "N", "N", "N", "N", "N", "N", "N", "N", "N", "N", "N", "Zr", "Zr", "Zr", "Zr", "Zr", "Zr", "Zr", "Zr", "Zr", "Zr", "Zr", "Zr", "Zr", "Zr", "Zr", "N", "N", "N", "N", "N", "N", "N", "N", "N", "N", "N", "N", "N", "N", "N"], "positions_A": [[-21.351, 4.541, 18.958], [-21.332, 6.588, 20.73], [-21.315, 6.57, 17.193], [-23.118, 7.707, 18.965], [-23.016, 9.662, 20.854], [-22.947, 9.64, 17.083], [-17.828, 4.509, 18.944], [-17.772, 6.544, 20.754], [-17.795, 6.52, 17.139], [-19.503, 7.577, 18.951], [-19.479, 9.606, 20.768], [-19.467, 9.586, 17.165], [-21.272, 10.569, 18.977], [-21.357, 12.672, 20.741], [-21.391, 12.62, 17.193], [-14.26, 4.49, 18.914], [-14.223, 6.611, 20.673], [-14.253, 6.609, 17.16], [-16.048, 7.57, 18.917], [-15.926, 9.667, 20.677], [-15.92, 9.669, 17.193], [-17.757, 10.662, 18.946], [-17.806, 12.704, 20.732], [-17.866, 12.666, 17.151], [-11.038, 4.6, 18.907], [-10.69, 6.712, 20.626], [-10.706, 6.747, 17.169], [-12.498, 7.762, 18.891], [-12.452, 9.775, 20.724], [-12.414, 9.83, 17.121], [-14.189, 10.881, 18.921], [-14.331, 12.783, 20.846], [-14.372, 12.776, 16.992], [-6.901, 4.54, 18.943], [-7.275, 6.651, 20.669], [-7.267, 6.662, 17.215], [-8.958, 7.985, 18.914], [-8.951, 9.838, 20.845], [-8.908, 9.914, 17.046], [-10.644, 10.768, 18.938], [-10.749, 12.932, 20.598], [-10.729, 12.949, 17.29], [-13.89, 3.668, 14.038], [-10.721, 4.273, 14.022], [-7.552, 4.894, 14.03], [-4.348, 5.545, 14.046], [-1.147, 6.144, 14.042], [-13.364, 0.607, 14.052], [-10.162, 1.202, 14.048], [-6.967, 1.813, 14.041], [-3.795, 2.47, 14.031], [-0.624, 3.08, 14.036], [-12.729, -2.459, 14.051], [-9.531, -1.866, 14.055], [-6.351, -1.242, 14.028], [-3.194, -0.578, 14.039], [-0.008, 0.024, 14.044], [-14.632, -1.228, 14.027], [-11.446, -0.634, 14.012], [-8.264, -0.02, 13.993], [-5.077, 0.62, 14.009], [-1.897, 1.242, 14.025], [-15.796, 4.915, 14.016], [-12.608, 5.513, 14.013], [-9.418, 6.114, 14.015], [-6.23, 6.747, 14.0], [-3.057, 7.378, 14.004], [-15.222, 1.84, 14.025], [-12.025, 2.422, 13.992], [-8.845, 3.038, 13.992], [-5.68, 3.687, 13.957], [-2.491, 4.315, 14.007], [-15.807, 4.904, 11.722], [-12.622, 5.516, 11.722], [-9.437, 6.129, 11.722], [-6.252, 6.742, 11.722], [-3.067, 7.355, 11.722], [-15.217, 1.839, 11.722], [-12.032, 2.452, 11.722], [-8.847, 3.065, 11.722], [-5.662, 3.678, 11.722], [-2.477, 4.291, 11.722], [-14.627, -1.226, 11.722], [-11.442, -0.613, 11.722], [-8.257, 0.0, 11.722], [-5.072, 0.613, 11.722], [-1.887, 1.226, 11.722], [-0.59, 3.065, 11.828], [-13.329, 0.613, 11.828], [-10.144, 1.226, 11.828], [-6.96, 1.839, 11.828], [-3.775, 2.452, 11.828], [0.0, 0.0, 11.828], [-12.74, -2.452, 11.828], [-9.555, -1.839, 11.828], [-6.37, -1.226, 11.828], [-3.185, -0.613, 11.828], [-1.18, 6.129, 11.828], [-13.919, 3.678, 11.828], [-10.734, 4.291, 11.828], [-7.549, 4.904, 11.828], [-4.364, 5.516, 11.828], [0.0, 0.0, 9.489], [-12.74, -2.452, 9.489], [-9.555, -1.839, 9.489], [-6.37, -1.226, 9.489], [-3.185, -0.613, 9.489], [-1.18, 6.129, 9.489], [-13.919, 3.678, 9.489], [-10.734, 4.291, 9.489], [-7.549, 4.904, 9.489], [-4.364, 5.516, 9.489], [-0.59, 3.065, 9.489], [-13.329, 0.613, 9.489], [-10.144, 1.226, 9.489], [-6.96, 1.839, 9.489], [-3.775, 2.452, 9.489], [-2.477, 4.291, 9.408], [-15.217, 1.839, 9.408], [-12.032, 2.452, 9.408], [-8.847, 3.065, 9.408], [-5.662, 3.678, 9.408], [-1.887, 1.226, 9.408], [-14.627, -1.226, 9.408], [-11.442, -0.613, 9.408], [-8.257, 0.0, 9.408], [-5.072, 0.613, 9.408], [-3.067, 7.355, 9.408], [-15.807, 4.904, 9.408], [-12.622, 5.516, 9.408], [-9.437, 6.129, 9.408], [-6.252, 6.742, 9.408], [-1.887, 1.226, 7.259], [-14.627, -1.226, 7.259], [-11.442, -0.613, 7.259], [-8.257, 0.0, 7.259], [-5.072, 0.613, 7.259], [-3.067, 7.355, 7.259], [-15.807, 4.904, 7.259], [-12.622, 5.516, 7.259], [-9.437, 6.129, 7.259], [-6.252, 6.742, 7.259], [-2.477, 4.291, 7.259], [-15.217, 1.839, 7.259], [-12.032, 2.452, 7.259], [-8.847, 3.065, 7.259], [-5.662, 3.678, 7.259], [-4.364, 5.516, 7.101], [-1.18, 6.129, 7.101], [-13.919, 3.678, 7.101], [-10.734, 4.291, 7.101], [-7.549, 4.904, 7.101], [-3.775, 2.452, 7.101], [-0.59, 3.065, 7.101], [-13.329, 0.613, 7.101], [-10.144, 1.226, 7.101], [-6.96, 1.839, 7.101], [-3.185, -0.613, 7.101], [0.0, 0.0, 7.101], [-12.74, -2.452, 7.101], [-9.555, -1.839, 7.101], [-6.37, -1.226, 7.101]]}}, {"contact_thickness": "5 planes", "contact_strains": [0.0021, -0.0357], "area_A2": 151.83, "weight": 0.5, "values": {"electron_barrier_eV": 0.414, "hole_barrier_eV": 0.962, "work_function_of_slab_underside_eV": 2.237, "vacuum_level_change_on_adding_sheet_eV": 1.843, "rigid_work_of_separation_J_per_m2": 1.086, "spacing_between_outer_planes_A": 3.148}, "largest_force_eV_per_A": 0.023, "structure_from_learned_potential": {"cell_A": [[-1.769, 9.194, 0.0], [-15.925, -3.065, 0.0], [0.0, 0.0, 30.202]], "symbols": ["Mo", "Te", "Te", "Mo", "Te", "Te", "Mo", "Te", "Te", "Mo", "Te", "Te", "Mo", "Te", "Te", "Mo", "Te", "Te", "Mo", "Te", "Te", "Mo", "Te", "Te", "Mo", "Te", "Te", "Mo", "Te", "Te", "Mo", "Te", "Te", "Mo", "Te", "Te", "Mo", "Te", "Te", "Mo", "Te", "Te", "Zr", "Zr", "Zr", "Zr", "Zr", "Zr", "Zr", "Zr", "Zr", "Zr", "Zr", "Zr", "Zr", "Zr", "Zr", "N", "N", "N", "N", "N", "N", "N", "N", "N", "N", "N", "N", "N", "N", "N", "Zr", "Zr", "Zr", "Zr", "Zr", "Zr", "Zr", "Zr", "Zr", "Zr", "Zr", "Zr", "Zr", "Zr", "Zr", "N", "N", "N", "N", "N", "N", "N", "N", "N", "N", "N", "N", "N", "N", "N", "Zr", "Zr", "Zr", "Zr", "Zr", "Zr", "Zr", "Zr", "Zr", "Zr", "Zr", "Zr", "Zr", "Zr", "Zr", "N", "N", "N", "N", "N", "N", "N", "N", "N", "N", "N", "N", "N", "N", "N", "Zr", "Zr", "Zr", "Zr", "Zr", "Zr", "Zr", "Zr", "Zr", "Zr", "Zr", "Zr", "Zr", "Zr", "Zr", "N", "N", "N", "N", "N", "N", "N", "N", "N", "N", "N", "N", "N", "N", "N", "Zr", "Zr", "Zr", "Zr", "Zr", "Zr", "Zr", "Zr", "Zr", "Zr", "Zr", "Zr", "Zr", "Zr", "Zr", "N", "N", "N", "N", "N", "N", "N", "N", "N", "N", "N", "N", "N", "N", "N"], "positions_A": [[-21.367, 4.441, 21.397], [-21.317, 6.483, 23.193], [-21.342, 6.469, 19.581], [-23.094, 7.515, 21.418], [-23.111, 9.568, 23.202], [-23.126, 9.554, 19.632], [-17.849, 4.426, 21.333], [-17.783, 6.481, 23.123], [-17.82, 6.468, 19.526], [-19.569, 7.486, 21.36], [-19.538, 9.54, 23.151], [-19.572, 9.514, 19.57], [-21.337, 10.564, 21.398], [-21.347, 12.613, 23.174], [-21.42, 12.56, 19.568], [-14.332, 4.498, 21.307], [-14.297, 6.542, 23.1], [-14.292, 6.559, 19.505], [-16.052, 7.554, 21.304], [-16.025, 9.587, 23.115], [-16.007, 9.606, 19.52], [-17.799, 10.59, 21.332], [-17.828, 12.634, 23.118], [-17.876, 12.6, 19.519], [-10.785, 4.551, 21.361], [-10.797, 6.577, 23.156], [-10.763, 6.603, 19.548], [-12.532, 7.611, 21.321], [-12.526, 9.627, 23.146], [-12.457, 9.69, 19.538], [-14.265, 10.658, 21.33], [-14.329, 12.696, 23.122], [-14.304, 12.704, 19.54], [-7.206, 4.492, 21.43], [-7.228, 6.537, 23.2], [-7.24, 6.515, 19.615], [-9.001, 7.575, 21.388], [-8.975, 9.603, 23.198], [-8.933, 9.64, 19.601], [-10.727, 10.652, 21.391], [-10.79, 12.695, 23.179], [-10.74, 12.715, 19.614], [-13.905, 3.67, 16.264], [-10.727, 4.273, 16.256], [-7.544, 4.901, 16.259], [-4.354, 5.535, 16.275], [-1.162, 6.143, 16.278], [-13.349, 0.602, 16.284], [-10.154, 1.202, 16.284], [-6.962, 1.829, 16.26], [-3.781, 2.464, 16.255], [-0.607, 3.075, 16.267], [-12.729, -2.463, 16.304], [-9.539, -1.863, 16.281], [-6.366, -1.231, 16.255], [-3.192, -0.592, 16.275], [-0.006, 0.017, 16.304], [-14.629, -1.229, 16.34], [-11.444, -0.633, 16.332], [-8.263, -0.016, 16.338], [-5.079, 0.62, 16.336], [-1.891, 1.24, 16.342], [-15.797, 4.912, 16.337], [-12.611, 5.504, 16.342], [-9.421, 6.115, 16.335], [-6.236, 6.751, 16.334], [-3.056, 7.376, 16.331], [-15.216, 1.841, 16.337], [-12.026, 2.428, 16.33], [-8.842, 3.046, 16.321], [-5.664, 3.688, 16.321], [-2.481, 4.313, 16.333], [-15.807, 4.904, 14.007], [-12.622, 5.516, 14.007], [-9.437, 6.129, 14.007], [-6.252, 6.742, 14.007], [-3.067, 7.355, 14.007], [-15.217, 1.839, 14.007], [-12.032, 2.452, 14.007], [-8.847, 3.065, 14.007], [-5.662, 3.678, 14.007], [-2.477, 4.291, 14.007], [-14.627, -1.226, 14.007], [-11.442, -0.613, 14.007], [-8.257, 0.0, 14.007], [-5.072, 0.613, 14.007], [-1.887, 1.226, 14.007], [-0.59, 3.065, 14.069], [-13.329, 0.613, 14.069], [-10.144, 1.226, 14.069], [-6.96, 1.839, 14.069], [-3.775, 2.452, 14.069], [0.0, 0.0, 14.069], [-12.74, -2.452, 14.069], [-9.555, -1.839, 14.069], [-6.37, -1.226, 14.069], [-3.185, -0.613, 14.069], [-1.18, 6.129, 14.069], [-13.919, 3.678, 14.069], [-10.734, 4.291, 14.069], [-7.549, 4.904, 14.069], [-4.364, 5.516, 14.069], [0.0, 0.0, 11.713], [-12.74, -2.452, 11.713], [-9.555, -1.839, 11.713], [-6.37, -1.226, 11.713], [-3.185, -0.613, 11.713], [-1.18, 6.129, 11.713], [-13.919, 3.678, 11.713], [-10.734, 4.291, 11.713], [-7.549, 4.904, 11.713], [-4.364, 5.516, 11.713], [-0.59, 3.065, 11.713], [-13.329, 0.613, 11.713], [-10.144, 1.226, 11.713], [-6.96, 1.839, 11.713], [-3.775, 2.452, 11.713], [-2.477, 4.291, 11.712], [-15.217, 1.839, 11.712], [-12.032, 2.452, 11.712], [-8.847, 3.065, 11.712], [-5.662, 3.678, 11.712], [-1.887, 1.226, 11.712], [-14.627, -1.226, 11.712], [-11.442, -0.613, 11.712], [-8.257, 0.0, 11.712], [-5.072, 0.613, 11.712], [-3.067, 7.355, 11.712], [-15.807, 4.904, 11.712], [-12.622, 5.516, 11.712], [-9.437, 6.129, 11.712], [-6.252, 6.742, 11.712], [-1.887, 1.226, 9.422], [-14.627, -1.226, 9.422], [-11.442, -0.613, 9.422], [-8.257, 0.0, 9.422], [-5.072, 0.613, 9.422], [-3.067, 7.355, 9.422], [-15.807, 4.904, 9.422], [-12.622, 5.516, 9.422], [-9.437, 6.129, 9.422], [-6.252, 6.742, 9.422], [-2.477, 4.291, 9.422], [-15.217, 1.839, 9.422], [-12.032, 2.452, 9.422], [-8.847, 3.065, 9.422], [-5.662, 3.678, 9.422], [-4.364, 5.516, 9.387], [-1.18, 6.129, 9.387], [-13.919, 3.678, 9.387], [-10.734, 4.291, 9.387], [-7.549, 4.904, 9.387], [-3.775, 2.452, 9.387], [-0.59, 3.065, 9.387], [-13.329, 0.613, 9.387], [-10.144, 1.226, 9.387], [-6.96, 1.839, 9.387], [-3.185, -0.613, 9.387], [0.0, 0.0, 9.387], [-12.74, -2.452, 9.387], [-9.555, -1.839, 9.387], [-6.37, -1.226, 9.387], [-3.775, 2.452, 7.214], [-0.59, 3.065, 7.214], [-13.329, 0.613, 7.214], [-10.144, 1.226, 7.214], [-6.96, 1.839, 7.214], [-3.185, -0.613, 7.214], [0.0, 0.0, 7.214], [-12.74, -2.452, 7.214], [-9.555, -1.839, 7.214], [-6.37, -1.226, 7.214], [-4.364, 5.516, 7.214], [-1.18, 6.129, 7.214], [-13.919, 3.678, 7.214], [-10.734, 4.291, 7.214], [-7.549, 4.904, 7.214], [-6.252, 6.742, 7.0], [-3.067, 7.355, 7.0], [-15.807, 4.904, 7.0], [-12.622, 5.516, 7.0], [-9.437, 6.129, 7.0], [-5.662, 3.678, 7.0], [-2.477, 4.291, 7.0], [-15.217, 1.839, 7.0], [-12.032, 2.452, 7.0], [-8.847, 3.065, 7.0], [-5.072, 0.613, 7.0], [-1.887, 1.226, 7.0], [-14.627, -1.226, 7.0], [-11.442, -0.613, 7.0], [-8.257, 0.0, 7.0]]}, "structure_after_dft": {"cell_A": [[-1.769, 9.194, 0.0], [-15.925, -3.065, 0.0], [0.0, 0.0, 30.202]], "symbols": ["Mo", "Te", "Te", "Mo", "Te", "Te", "Mo", "Te", "Te", "Mo", "Te", "Te", "Mo", "Te", "Te", "Mo", "Te", "Te", "Mo", "Te", "Te", "Mo", "Te", "Te", "Mo", "Te", "Te", "Mo", "Te", "Te", "Mo", "Te", "Te", "Mo", "Te", "Te", "Mo", "Te", "Te", "Mo", "Te", "Te", "Zr", "Zr", "Zr", "Zr", "Zr", "Zr", "Zr", "Zr", "Zr", "Zr", "Zr", "Zr", "Zr", "Zr", "Zr", "N", "N", "N", "N", "N", "N", "N", "N", "N", "N", "N", "N", "N", "N", "N", "Zr", "Zr", "Zr", "Zr", "Zr", "Zr", "Zr", "Zr", "Zr", "Zr", "Zr", "Zr", "Zr", "Zr", "Zr", "N", "N", "N", "N", "N", "N", "N", "N", "N", "N", "N", "N", "N", "N", "N", "Zr", "Zr", "Zr", "Zr", "Zr", "Zr", "Zr", "Zr", "Zr", "Zr", "Zr", "Zr", "Zr", "Zr", "Zr", "N", "N", "N", "N", "N", "N", "N", "N", "N", "N", "N", "N", "N", "N", "N", "Zr", "Zr", "Zr", "Zr", "Zr", "Zr", "Zr", "Zr", "Zr", "Zr", "Zr", "Zr", "Zr", "Zr", "Zr", "N", "N", "N", "N", "N", "N", "N", "N", "N", "N", "N", "N", "N", "N", "N", "Zr", "Zr", "Zr", "Zr", "Zr", "Zr", "Zr", "Zr", "Zr", "Zr", "Zr", "Zr", "Zr", "Zr", "Zr", "N", "N", "N", "N", "N", "N", "N", "N", "N", "N", "N", "N", "N", "N", "N"], "positions_A": [[-21.34, 4.466, 21.26], [-21.296, 6.488, 23.051], [-21.294, 6.46, 19.468], [-23.04, 7.588, 21.266], [-22.99, 9.554, 23.154], [-22.93, 9.521, 19.384], [-17.818, 4.441, 21.228], [-17.764, 6.483, 23.032], [-17.792, 6.461, 19.426], [-19.509, 7.494, 21.238], [-19.466, 9.535, 23.05], [-19.463, 9.518, 19.457], [-21.267, 10.485, 21.271], [-21.34, 12.59, 23.032], [-21.39, 12.537, 19.489], [-14.281, 4.473, 21.201], [-14.25, 6.573, 22.965], [-14.268, 6.578, 19.44], [-16.049, 7.545, 21.2], [-15.935, 9.622, 22.977], [-15.925, 9.635, 19.459], [-17.745, 10.608, 21.229], [-17.802, 12.648, 23.02], [-17.859, 12.614, 19.43], [-10.965, 4.643, 21.206], [-10.765, 6.68, 22.997], [-10.768, 6.712, 19.412], [-12.509, 7.708, 21.19], [-12.458, 9.734, 23.017], [-12.413, 9.792, 19.424], [-14.196, 10.801, 21.21], [-14.314, 12.754, 23.086], [-14.343, 12.752, 19.333], [-6.88, 4.425, 21.244], [-7.28, 6.552, 22.954], [-7.275, 6.561, 19.538], [-9.05, 7.807, 21.218], [-8.94, 9.737, 23.093], [-8.9, 9.804, 19.4], [-10.665, 10.731, 21.242], [-10.734, 12.873, 22.914], [-10.715, 12.884, 19.581], [-13.89, 3.667, 16.276], [-10.721, 4.271, 16.258], [-7.552, 4.904, 16.27], [-4.347, 5.552, 16.286], [-1.147, 6.144, 16.283], [-13.367, 0.602, 16.293], [-10.166, 1.196, 16.294], [-6.972, 1.812, 16.284], [-3.799, 2.473, 16.276], [-0.627, 3.077, 16.281], [-12.727, -2.463, 16.299], [-9.53, -1.87, 16.289], [-6.354, -1.238, 16.268], [-3.196, -0.575, 16.286], [-0.007, 0.022, 16.295], [-14.633, -1.23, 16.327], [-11.448, -0.635, 16.316], [-8.268, -0.019, 16.306], [-5.083, 0.622, 16.317], [-1.898, 1.243, 16.329], [-15.797, 4.912, 16.322], [-12.61, 5.506, 16.322], [-9.418, 6.113, 16.323], [-6.232, 6.749, 16.311], [-3.056, 7.378, 16.312], [-15.221, 1.838, 16.327], [-12.024, 2.423, 16.304], [-8.844, 3.042, 16.299], [-5.682, 3.692, 16.27], [-2.492, 4.316, 16.314], [-15.807, 4.904, 14.026], [-12.622, 5.516, 14.026], [-9.437, 6.129, 14.026], [-6.252, 6.742, 14.026], [-3.067, 7.355, 14.026], [-15.217, 1.839, 14.026], [-12.032, 2.452, 14.026], [-8.847, 3.065, 14.026], [-5.662, 3.678, 14.026], [-2.477, 4.291, 14.026], [-14.627, -1.226, 14.026], [-11.442, -0.613, 14.026], [-8.257, 0.0, 14.026], [-5.072, 0.613, 14.026], [-1.887, 1.226, 14.026], [-0.59, 3.065, 14.037], [-13.329, 0.613, 14.037], [-10.144, 1.226, 14.037], [-6.96, 1.839, 14.037], [-3.775, 2.452, 14.037], [0.0, 0.0, 14.037], [-12.74, -2.452, 14.037], [-9.555, -1.839, 14.037], [-6.37, -1.226, 14.037], [-3.185, -0.613, 14.037], [-1.18, 6.129, 14.037], [-13.919, 3.678, 14.037], [-10.734, 4.291, 14.037], [-7.549, 4.904, 14.037], [-4.364, 5.516, 14.037], [0.0, 0.0, 11.713], [-12.74, -2.452, 11.713], [-9.555, -1.839, 11.713], [-6.37, -1.226, 11.713], [-3.185, -0.613, 11.713], [-1.18, 6.129, 11.713], [-13.919, 3.678, 11.713], [-10.734, 4.291, 11.713], [-7.549, 4.904, 11.713], [-4.364, 5.516, 11.713], [-0.59, 3.065, 11.713], [-13.329, 0.613, 11.713], [-10.144, 1.226, 11.713], [-6.96, 1.839, 11.713], [-3.775, 2.452, 11.713], [-2.477, 4.291, 11.72], [-15.217, 1.839, 11.72], [-12.032, 2.452, 11.72], [-8.847, 3.065, 11.72], [-5.662, 3.678, 11.72], [-1.887, 1.226, 11.72], [-14.627, -1.226, 11.72], [-11.442, -0.613, 11.72], [-8.257, 0.0, 11.72], [-5.072, 0.613, 11.72], [-3.067, 7.355, 11.72], [-15.807, 4.904, 11.72], [-12.622, 5.516, 11.72], [-9.437, 6.129, 11.72], [-6.252, 6.742, 11.72], [-1.887, 1.226, 9.418], [-14.627, -1.226, 9.418], [-11.442, -0.613, 9.418], [-8.257, 0.0, 9.418], [-5.072, 0.613, 9.418], [-3.067, 7.355, 9.418], [-15.807, 4.904, 9.418], [-12.622, 5.516, 9.418], [-9.437, 6.129, 9.418], [-6.252, 6.742, 9.418], [-2.477, 4.291, 9.418], [-15.217, 1.839, 9.418], [-12.032, 2.452, 9.418], [-8.847, 3.065, 9.418], [-5.662, 3.678, 9.418], [-4.364, 5.516, 9.423], [-1.18, 6.129, 9.423], [-13.919, 3.678, 9.423], [-10.734, 4.291, 9.423], [-7.549, 4.904, 9.423], [-3.775, 2.452, 9.423], [-0.59, 3.065, 9.423], [-13.329, 0.613, 9.423], [-10.144, 1.226, 9.423], [-6.96, 1.839, 9.423], [-3.185, -0.613, 9.423], [0.0, 0.0, 9.423], [-12.74, -2.452, 9.423], [-9.555, -1.839, 9.423], [-6.37, -1.226, 9.423], [-3.775, 2.452, 7.229], [-0.59, 3.065, 7.229], [-13.329, 0.613, 7.229], [-10.144, 1.226, 7.229], [-6.96, 1.839, 7.229], [-3.185, -0.613, 7.229], [0.0, 0.0, 7.229], [-12.74, -2.452, 7.229], [-9.555, -1.839, 7.229], [-6.37, -1.226, 7.229], [-4.364, 5.516, 7.229], [-1.18, 6.129, 7.229], [-13.919, 3.678, 7.229], [-10.734, 4.291, 7.229], [-7.549, 4.904, 7.229], [-6.252, 6.742, 7.039], [-3.067, 7.355, 7.039], [-15.807, 4.904, 7.039], [-12.622, 5.516, 7.039], [-9.437, 6.129, 7.039], [-5.662, 3.678, 7.039], [-2.477, 4.291, 7.039], [-15.217, 1.839, 7.039], [-12.032, 2.452, 7.039], [-8.847, 3.065, 7.039], [-5.072, 0.613, 7.039], [-1.887, 1.226, 7.039], [-14.627, -1.226, 7.039], [-11.442, -0.613, 7.039], [-8.257, 0.0, 7.039]]}}], "notes_on_the_results": {"notes": ["the sheet is chemically bound, by over 1 J/m², so mixed states may lie in its gap, and the barriers only say where the free sheet's edges would lie"]}, "run_times": ["starting structure from the learned potential PET-MAD, 2 runs (162 to 192 atoms): 63 to 70 s each on 16 vCPUs (AMD EPYC).", "r²SCAN+rVV10 relaxation in our DFT code, 2 runs (162 to 192 atoms): 3,922 to 4,517 s each on 60 vCPUs (AMD EPYC, Intel Xeon).", "r²SCAN+rVV10 single point in our DFT code, 2 runs (162 to 192 atoms): 355 to 503 s each on 60 vCPUs (AMD EPYC).", "r²SCAN+rVV10 single points on the whole and its two parts in our DFT code, 2 runs (162 to 192 atoms): 629 to 929 s each on 60 vCPUs (AMD EPYC)."]}